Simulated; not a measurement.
{"material": "amorphous SiO₂/largely crystalline HfO₂ with an oxide layer of 75% Ta and 25% Mg", "family": "dipole layers between amorphous silica and largely crystalline hafnia", "design": {"dopant": "Mg", "codopant": "Ta", "share": 75}, "added_cations_1e14_per_cm2": {"Mg": 1.81, "Ta": 5.44}, "method": "Learned potentials made this structure. NEP89 quenched the two films, and PET-MAD relaxed them, and then, with every mass set to 25 u, melted the middle of the stack at 5000 K, held it at 3200 K for 4.5 ps, cooled it to 1400 K in 9 ps and then to 100 K, and relaxed it. r²SCAN at 500 eV (PAW, Γ point, dipole correction) then relaxed it for up to 12 steps, towards 0.12 eV/Å. Atoms tagged 0 stayed where the potentials put them, and those tagged 2 moved as one body. The undoped stacks' and crystalline oxides' values were calculated beforehand in the DFT code, with the same PAW files. A threshold shift is the vacuum step of a blank, which is the same stack with a layer of HfO₂, less this stack's.", "check_against_measurements": "This method missed its check: for six elements, differences between mean shifts were 0.32 V off, where 0.25 was allowed and predicting no change gives 0.44. That supports a large change's direction, and not its size. The other quantities are unchecked.", "limits": "There is no silicon channel, gate metal or fixed charge, and the layer was put at the interface by hand. The potentials have no explicit long-range electrostatics. PET-MAD's energies favour large dipoles more than r²SCAN's do, so it probably exaggerates differences between layers. The slab's free faces can set its gap. The melt's height is fixed by an assumed volume for each oxide, which the added thickness mostly repeats.", "note": "This is one small glass. Its step scatters from glass to glass by 0.6 to 1.2 V, depending on the layer, so only the mean of many is a prediction. A state's shares are as the DFT code divides it among the atoms, and another division would give other shares.", "zero_of_the_shifts": "The blank only adds HfO₂ to HfO₂, which should shift nothing, yet its vacuum step lies 0.26 ± 0.05 V from that of the stack with no layer, for an unknown cause. So the zero of these shifts is unsure by about that much, and those from the blank were mostly more negative than the measured ones. This layer's mean shift is negative from the blank and positive from the stack with no layer, so the calculation doesn't show which way it moves a threshold.", "threshold_shift_of_all_cells_V": {"mean": -0.148, "standard_error": 0.067, "cells": 127, "mean_from_the_stack_with_no_layer": 0.116}, "r2SCAN": {"vacuum_step_hafnia_less_silica_eV": -1.041, "slab_gap_eV": 4.072, "highest_filled_state_shares": {"Si": 0.0, "O": 0.95, "Hf": 0.05, "Ta": 0.0, "Mg": 0.0}, "lowest_empty_state_shares": {"Si": 0.0, "O": 0.39, "Hf": 0.1, "Ta": 0.5, "Mg": 0.0}, "threshold_shift_V": -0.738, "largest_force_left_eV_per_angstrom": 0.088, "dopants": {"Mg": {"effective_coordination_number": 4.75, "oxygen_bond_angstrom": 2.038, "share_of_its_oxygens_on_Si": 0.0, "share_of_its_oxygens_on_Hf": 0.88}, "Ta": {"effective_coordination_number": 4.72, "oxygen_bond_angstrom": 1.914, "share_of_its_oxygens_on_Si": 0.26, "share_of_its_oxygens_on_Hf": 0.59}}, "Si_O_Si_bridges": 43, "oxygens_on_one_Si": 10, "O_O_bonds": 0}, "structure_from_the_learned_potentials": {"cell_angstrom": [10.5, 10.5, 29.0], "elements": "Si O O Si O O O O O O O O O O Si O O O O Si O Si O Si O O O Si O O Si O Si Si O O O O O Si O O Si Si Si Si Si O O O O O O Si Si O O O Si Si Si Si O O O O O O Si Si O O O O O Hf O O Hf Hf O O O Hf Hf O Hf O Hf O O Hf O O O O O O O O O O Hf Hf O Hf O Hf Hf Hf O O Hf O O O O O O O O Hf O O O O O O Hf O O Hf O Hf Hf O Hf O Hf Hf Hf O O O Ta O O O O Mg Ta Ta O O O Ta O O O O Mg O Ta O O O O O Ta", "tags": "0110000011001011011111110101001001100110111010111110011011000011000001101222211212122212221112222212212111211111211122111211212112221111222121221111111111111111111111111", "positions_angstrom": [[5.218, 5.362, 7.83], [1.75, 5.414, 8.986], [8.043, 3.828, 9.208], [4.324, 3.213, 5.941], [1.137, 1.319, 5.757], [6.629, 0.207, 5.959], [0.399, 10.289, 7.911], [4.559, 6.758, 7.271], [2.237, 3.22, 10.35], [2.488, 1.278, 17.821], [2.836, 3.386, 5.299], [2.194, 7.564, 6.487], [0.933, 8.052, 9.608], [7.838, 1.337, 8.076], [1.538, 3.766, 8.992], [9.856, 5.933, 9.871], [4.456, 1.588, 6.07], [9.272, 9.467, 9.781], [5.588, 8.38, 9.802], [2.078, 3.431, 11.962], [5.404, 5.664, 9.402], [4.627, 9.566, 9.195], [3.976, 10.449, 10.382], [6.17, 2.578, 11.837], [0.028, 6.51, 5.338], [0.216, 0.177, 11.713], [10.154, 7.907, 7.492], [0.919, 6.471, 9.987], [5.563, 3.87, 5.065], [4.366, 4.037, 7.363], [9.806, 4.14, 13.422], [4.326, 9.26, 6.118], [7.028, 4.199, 5.767], [9.398, 4.686, 8.91], [1.602, 6.404, 11.455], [3.38, 8.829, 8.483], [7.637, 2.713, 5.975], [4.212, 6.807, 11.459], [6.468, 4.135, 11.958], [1.472, 2.885, 6.035], [0.251, 2.339, 16.342], [6.872, 6.606, 11.375], [7.307, 5.429, 12.435], [0.607, 7.782, 6.168], [2.977, 6.195, 12.341], [0.201, 0.11, 6.29], [9.262, 0.051, 11.004], [6.474, 2.085, 10.307], [2.185, 1.842, 12.504], [3.581, 6.992, 20.142], [4.595, 2.234, 12.063], [1.792, 2.91, 7.627], [9.182, 0.542, 5.978], [5.518, 6.876, 10.51], [7.848, 2.209, 9.449], [9.522, 5.233, 7.388], [8.242, 10.058, 12.149], [3.136, 4.55, 12.454], [10.381, 8.952, 8.724], [7.81, 1.194, 6.475], [5.103, 0.162, 6.511], [3.623, 8.076, 7.057], [10.464, 3.51, 9.187], [8.956, 1.519, 10.409], [5.194, 0.178, 8.119], [0.514, 9.245, 5.454], [6.644, 5.122, 7.062], [0.252, 3.848, 5.562], [9.777, 5.136, 5.801], [1.222, 0.509, 12.901], [9.973, 4.764, 14.974], [8.309, 4.967, 5.079], [0.289, 4.798, 20.317], [5.439, 8.512, 22.111], [5.44, 5.793, 21.926], [1.942, 7.048, 23.508], [1.942, 5.794, 21.926], [5.314, 4.348, 18.326], [9.105, 5.672, 19.735], [5.437, 1.792, 23.499], [7.057, 9.912, 20.239], [3.687, 0.499, 23.864], [3.834, 9.853, 20.324], [7.188, 9.63, 22.396], [0.19, 4.385, 22.414], [1.936, 3.267, 22.118], [3.166, 7.279, 15.771], [7.186, 2.939, 23.934], [8.936, 1.792, 23.502], [8.939, 3.27, 22.121], [5.022, 6.713, 15.85], [7.219, 3.37, 18.148], [8.56, 1.853, 17.813], [7.188, 8.194, 23.93], [1.932, 0.544, 21.913], [8.943, 5.798, 21.932], [8.936, 0.545, 21.913], [1.941, 8.514, 22.11], [0.272, 1.75, 19.599], [0.187, 2.939, 23.935], [5.437, 0.541, 21.912], [5.323, 10.056, 12.837], [3.689, 4.382, 22.406], [1.852, 0.53, 19.801], [2.062, 4.309, 18.112], [5.27, 5.727, 19.838], [3.691, 8.196, 23.929], [1.979, 5.765, 19.461], [3.597, 3.163, 18.521], [6.854, 7.104, 15.363], [8.85, 4.787, 17.903], [7.087, 8.571, 14.131], [5.44, 7.046, 23.509], [5.354, 9.928, 18.27], [1.963, 9.27, 18.777], [3.64, 1.869, 20.036], [7.186, 0.498, 23.869], [3.692, 5.751, 23.881], [5.733, 7.386, 18.824], [6.894, 1.701, 12.977], [3.162, 1.096, 15.398], [3.69, 9.63, 22.392], [7.223, 4.802, 20.112], [5.831, 0.335, 15.296], [7.19, 5.751, 23.886], [9.18, 2.726, 13.782], [8.94, 8.517, 22.118], [0.677, 0.609, 14.372], [9.031, 0.868, 19.646], [5.44, 3.266, 22.115], [0.197, 5.752, 23.889], [1.936, 1.792, 23.501], [8.851, 9.755, 18.324], [5.402, 0.818, 19.841], [3.766, 8.462, 18.736], [7.281, 3.383, 16.174], [0.191, 9.632, 22.394], [0.184, 0.497, 23.87], [8.942, 7.049, 23.515], [8.801, 2.257, 15.697], [7.189, 4.384, 22.412], [2.955, 6.828, 17.779], [3.687, 2.94, 23.93], [0.194, 8.195, 23.928], [1.328, 0.874, 16.222], [0.38, 9.851, 16.72], [3.638, 9.136, 16.519], [8.903, 5.096, 12.463], [3.609, 4.494, 20.207], [0.112, 8.731, 18.633], [7.135, 10.409, 13.673], [3.93, 0.456, 12.142], [1.207, 6.596, 15.931], [8.399, 0.358, 15.098], [6.953, 5.771, 13.949], [10.174, 5.862, 16.537], [0.662, 3.913, 12.563], [2.954, 6.871, 13.792], [0.072, 9.849, 20.31], [7.156, 8.606, 16.819], [8.959, 9.406, 16.307], [8.988, 7.162, 16.044], [4.531, 0.412, 16.51], [7.072, 1.99, 19.794], [0.174, 6.659, 18.488], [8.299, 7.468, 19.492], [5.128, 1.866, 17.732], [2.464, 9.956, 12.848], [7.165, 8.712, 18.695]]}, "structure_after_r2SCAN": {"cell_angstrom": [10.5, 10.5, 29.0], "elements": "Si O O Si O O O O O O O O O O Si O O O O Si O Si O Si O O O Si O O Si O Si Si O O O O O Si O O Si Si Si Si Si O O O O O O Si Si O O O Si Si Si Si O O O O O O Si Si O O O O O Hf O O Hf Hf O O O Hf Hf O Hf O Hf O O Hf O O O O O O O O O O Hf Hf O Hf O Hf Hf Hf O O Hf O O O O O O O O Hf O O O O O O Hf O O Hf O Hf Hf O Hf O Hf Hf Hf O O O Ta O O O O Mg Ta Ta O O O Ta O O O O Mg O Ta O O O O O Ta", "tags": "0110000011001011011111110101001001100110111010111110011011000011000001101222211212122212221112222212212111211111211122111211212112221111222121221111111111111111111111111", "positions_angstrom": [[5.218, 5.362, 7.83], [1.71, 5.42, 8.949], [8.014, 3.837, 9.199], [4.324, 3.213, 5.941], [1.137, 1.319, 5.757], [6.629, 0.207, 5.959], [0.399, 10.289, 7.911], [4.559, 6.758, 7.271], [2.222, 3.228, 10.327], [2.368, 1.249, 17.654], [2.836, 3.386, 5.299], [2.194, 7.564, 6.487], [0.918, 8.061, 9.62], [7.838, 1.337, 8.076], [1.514, 3.771, 8.978], [9.824, 5.941, 9.852], [4.456, 1.588, 6.07], [9.199, 9.454, 9.704], [5.57, 8.39, 9.812], [2.037, 3.412, 11.938], [5.405, 5.663, 9.392], [4.619, 9.575, 9.192], [3.947, 10.483, 10.341], [6.058, 2.573, 11.763], [0.028, 6.51, 5.338], [0.161, 0.16, 11.557], [10.154, 7.907, 7.492], [0.884, 6.469, 9.961], [5.563, 3.87, 5.065], [4.366, 4.037, 7.363], [9.73, 4.083, 13.328], [4.326, 9.26, 6.118], [7.028, 4.199, 5.767], [9.375, 4.683, 8.904], [1.561, 6.364, 11.42], [3.38, 8.829, 8.483], [7.637, 2.713, 5.975], [4.17, 6.774, 11.408], [6.361, 4.126, 11.901], [1.472, 2.885, 6.035], [0.148, 2.29, 16.178], [6.841, 6.603, 11.357], [7.251, 5.386, 12.372], [0.607, 7.782, 6.168], [2.938, 6.165, 12.287], [0.201, 0.11, 6.29], [9.179, 0.034, 10.93], [6.367, 2.111, 10.224], [2.092, 1.81, 12.453], [3.418, 7.008, 20.015], [4.49, 2.234, 12.019], [1.792, 2.91, 7.627], [9.182, 0.542, 5.978], [5.493, 6.877, 10.494], [7.778, 2.225, 9.43], [9.522, 5.233, 7.388], [8.179, 10.009, 12.076], [3.091, 4.527, 12.451], [10.381, 8.952, 8.724], [7.81, 1.194, 6.475], [5.103, 0.162, 6.511], [3.623, 8.076, 7.057], [10.441, 3.506, 9.18], [8.849, 1.523, 10.415], [5.194, 0.178, 8.119], [0.514, 9.245, 5.454], [6.644, 5.122, 7.062], [0.252, 3.848, 5.562], [9.777, 5.136, 5.801], [1.13, 0.458, 12.778], [9.834, 4.704, 14.881], [8.309, 4.967, 5.079], [0.113, 4.819, 20.157], [5.268, 8.545, 21.948], [5.27, 5.826, 21.764], [1.772, 7.081, 23.345], [1.771, 5.827, 21.764], [5.145, 4.364, 18.165], [8.932, 5.696, 19.578], [5.266, 1.825, 23.337], [6.903, 9.941, 20.09], [3.517, 0.532, 23.702], [3.682, 9.883, 20.16], [7.018, 9.663, 22.234], [0.019, 4.418, 22.251], [1.766, 3.3, 21.955], [3.077, 7.252, 15.684], [7.015, 2.972, 23.771], [8.765, 1.825, 23.339], [8.768, 3.304, 21.958], [4.933, 6.681, 15.745], [7.052, 3.387, 17.982], [8.443, 1.908, 17.678], [7.017, 8.227, 23.767], [1.762, 0.577, 21.75], [8.772, 5.831, 21.77], [8.765, 0.578, 21.75], [1.77, 8.547, 21.947], [0.132, 1.759, 19.429], [0.016, 2.972, 23.773], [5.267, 0.574, 21.749], [5.221, 10.018, 12.778], [3.518, 4.415, 22.244], [1.7, 0.537, 19.637], [1.886, 4.31, 17.953], [5.096, 5.735, 19.681], [3.52, 8.229, 23.766], [1.816, 5.762, 19.319], [3.432, 3.178, 18.355], [6.762, 7.075, 15.258], [8.669, 4.826, 17.739], [6.981, 8.534, 14.014], [5.269, 7.079, 23.346], [5.216, 9.941, 18.123], [1.808, 9.249, 18.648], [3.474, 1.896, 19.876], [7.015, 0.531, 23.706], [3.522, 5.784, 23.718], [5.598, 7.414, 18.734], [6.806, 1.668, 12.868], [3.037, 1.03, 15.215], [3.519, 9.664, 22.23], [7.054, 4.833, 19.95], [5.731, 0.324, 15.192], [7.019, 5.784, 23.724], [9.116, 2.655, 13.653], [8.769, 8.55, 21.956], [0.539, 0.503, 14.232], [8.881, 0.894, 19.495], [5.269, 3.299, 21.952], [0.026, 5.784, 23.727], [1.765, 1.825, 23.338], [8.687, 9.806, 18.156], [5.242, 0.85, 19.688], [3.62, 8.467, 18.618], [7.119, 3.351, 16.017], [0.02, 9.665, 22.232], [0.014, 0.53, 23.707], [8.771, 7.082, 23.352], [8.674, 2.252, 15.575], [7.018, 4.418, 22.249], [2.842, 6.796, 17.662], [3.516, 2.973, 23.767], [0.023, 8.228, 23.766], [1.206, 0.82, 16.059], [0.248, 9.82, 16.592], [3.524, 9.114, 16.394], [8.834, 5.018, 12.347], [3.437, 4.506, 20.041], [-0.05, 8.736, 18.489], [7.036, 10.375, 13.568], [3.836, 0.447, 12.107], [1.103, 6.563, 15.786], [8.28, 0.342, 14.992], [6.928, 5.708, 13.896], [10.064, 5.861, 16.406], [0.618, 3.9, 12.515], [2.894, 6.878, 13.71], [-0.1, 9.87, 20.143], [7.021, 8.586, 16.684], [8.839, 9.362, 16.157], [8.91, 7.185, 15.885], [4.407, 0.409, 16.379], [6.909, 2.014, 19.632], [0.032, 6.662, 18.336], [8.196, 7.513, 19.325], [4.981, 1.878, 17.583], [2.359, 9.898, 12.702], [7.023, 8.74, 18.552]]}, "run_times": ["melt and quench of 2 cells with the learned potential PET-MAD, 64 runs (169 atoms): 2,224 to 4,476 s each on 4 vCPUs (AMD EPYC, Intel Xeon).", "r²SCAN relaxation, 128 runs (169 atoms): 119 to 1,225 s each on 16 vCPUs (AMD EPYC, Intel Xeon).", "HSE06 single point, 4 runs (169 atoms): 440 to 830 s each on 16 vCPUs (AMD EPYC, Intel Xeon)."]}